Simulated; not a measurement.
{"formula": "CuInTe2", "space_group": "P-4m2", "property": "band gap", "method": {"name": "HSE06, without phonons or spin–orbit coupling, but for the values that name the coupling", "program": "dft", "known_error": "In our tests on 80 compounds of Cu or Ag, HSE06 missed the measured gap by 0.35 eV on average, and was usually too narrow."}, "notes": ["The change that spin–orbit coupling makes to the gap is from HSE06 made self-consistent with it.", "The remaining notes are on the crystal's structure and ground state.", "The ground state's two gaps alone don't show whether spin–orbit coupling has inverted the bands."], "values": {"band_gap_eV": 0.87, "gap_type": "direct", "valence_top_at": "Γ", "conduction_bottom_at": "Γ", "least_direct_gap_eV": 0.87, "band_gap_with_spin_orbit_eV": 0.63, "least_direct_gap_with_spin_orbit_eV": 0.63}, "measured": ["Measured on InCuTe2 (I-42d): band gap 1.06 eV.", "Measured on CuInTe2 (I-42d): band gap 1.0 eV.", "Measured on CuInTe2 (I-42d): band gap 0.95 eV.", "Measured on CuInTe2 (chalcopyrite, I-42d): band gap 0.95 eV (298 K).", "Measured on CuInTe2 (I-42d): band gap 0.97 eV (single crystal, 300 K, direct, n-type, In-annealed, optical absorption)."], "structure": {"cell": {"a": 4.39, "c": 6.194}, "sites": [["Cu", "1a", 0, 0, 0], ["In", "1c", 0.5, 0.5, 0.5], ["Te", "2g", 0, 0.5, 0.217]], "relaxed_in": "r²SCAN+rVV10", "starting_structure": "a calculated one from the Materials Project"}, "ground_state": {"method": "r²SCAN+rVV10", "program": "dft", "energy_above_hull_meV_per_atom": 0, "band_gap_eV": 0.34, "band_gap_with_spin_orbit_eV": 0.17, "magnetic_order": "none"}, "run_times": {"this_property": ["HSE06 single point (4 atoms, 108 k-points): 10 s on 16 vCPUs (AMD EPYC).", "HSE06 single point (4 atoms, 108 k-points): 16 s on 16 vCPUs (AMD EPYC).", "HSE06+SOC single point (4 atoms, 108 k-points): 37 s on 16 vCPUs (AMD EPYC).", "HSE06+SOC single point with band energies (4 atoms, 108 k-points, bands at 3 k-points): 1.9 min on 16 vCPUs (AMD EPYC).", "Together these used 47 vCPU-minutes."]}}